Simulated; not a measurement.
{"material": "amorphous SiO₂/largely crystalline HfO₂ with an oxide layer of 50% Ge and 50% Rb, at 3.6×10¹⁴ cations/cm²", "family": "thinner and thicker dipole layers between amorphous silica and largely crystalline hafnia", "design": {"dopant": "Rb", "codopant": "Ge", "share": 50, "cations": 4}, "added_cations_1e14_per_cm2": {"Ge": 1.81, "Rb": 1.81}, "method": "Learned potentials made this structure. NEP89 quenched the two films, and PET-MAD relaxed them, and then, with every mass set to 25 u, melted the middle of the stack at 5000 K, held it at 3200 K for 4.5 ps, cooled it to 1400 K in 9 ps and then to 100 K, and relaxed it. r²SCAN at 500 eV (PAW, Γ point, dipole correction) then relaxed it for up to 12 steps, towards 0.12 eV/Å. Atoms tagged 0 stayed where the potentials put them, and those tagged 2 moved as one body. The undoped stacks' and crystalline oxides' values were calculated beforehand in the DFT code, with the same PAW files. A threshold shift is the vacuum step of a blank, which is the same stack with a layer of HfO₂, less this stack's. The blank's layer has as many cations as this one. What HSE06 adds to the blank is taken from a blank with eight. No cell was tested for whether bonds still join the silica to the hafnia.", "check_against_measurements": "At this dose the method failed its check. With La, Al and Y, mean shifts from the blank were 0.165 V off, where predicting no shift gives 0.166, though the three came out in the measured order. From the stack with no layer, which wasn't the check's zero, they were 0.05 V off. The measured values were interpolated or scaled from other doses, and the other elements and quantities are unchecked at this one. No measured shift was compared for Ge. No measured shift was compared for Rb.", "limits": "There is no silicon channel, gate metal or fixed charge, and the layer was put at the interface by hand. The potentials have no explicit long-range electrostatics. PET-MAD's energies favour large dipoles more than r²SCAN's do, so it probably exaggerates differences between layers. The slab's free faces can set its gap. The melt's height is fixed by an assumed volume for each oxide, which the added thickness mostly repeats.", "note": "This is one small glass. Its step scatters from glass to glass by 0.6 to 1.2 V, depending on the layer, so only the mean of many is a prediction. A state's shares are as the DFT code divides it among the atoms, and another division would give other shares.", "zero_of_the_shifts": "The blank only adds HfO₂ to HfO₂, which should shift nothing, yet its vacuum step lies 0.21 ± 0.05 V from that of the stack with no layer, for an unknown cause. So the zero of these shifts is unsure by about that much, and those from the blank were mostly more negative than the measured ones.", "threshold_shift_of_all_cells_V": {"mean": -0.811, "standard_error": 0.086, "cells": 125, "mean_from_the_stack_with_no_layer": -0.596}, "r2SCAN": {"vacuum_step_hafnia_less_silica_eV": 0.281, "slab_gap_eV": 3.88, "highest_filled_state_shares": {"Si": 0.0, "O": 0.93, "Hf": 0.07, "Rb": 0.0, "Ge": 0.0}, "lowest_empty_state_shares": {"Si": 0.27, "O": 0.7, "Hf": 0.02, "Rb": 0.01, "Ge": 0.01}, "threshold_shift_V": -1.637, "largest_force_left_eV_per_angstrom": 0.11, "dopants": {"Ge": {"effective_coordination_number": 4.32, "oxygen_bond_angstrom": 1.807, "share_of_its_oxygens_on_Si": 0.22, "share_of_its_oxygens_on_Hf": 1.0}, "Rb": {"effective_coordination_number": 7.66, "oxygen_bond_angstrom": 3.0, "share_of_its_oxygens_on_Si": 0.72, "share_of_its_oxygens_on_Hf": 0.33}}, "Si_O_Si_bridges": 44, "oxygens_on_one_Si": 8, "O_O_bonds": 0}, "structure_from_the_learned_potentials": {"cell_angstrom": [10.5, 10.5, 28.0], "elements": "Si Si O O O O Si Si O Si Si Si O O Si O O O O O Si Si Si O Si Si O O Si Si O Si O O O O O Si Si O O O O O O O O O O O Si O Si O O O Si O O O Si O O O O O O O O Si Si O O O O O O O O Hf Hf O Hf Hf O O Hf O O Hf Hf O O O Hf O O O O O O O Hf O O Hf Hf Hf Hf O O Hf Hf O O O Hf Hf O O O O O O Hf O O Hf Hf O O O O Hf O O Hf O O O Hf O Hf O O Rb Ge O O O Rb O Ge", "tags": "010100010111011111010101011000001110111100011011101101011010000110011010122222112222222112211212121211111112222112212221112122121212211111221111111111111", "positions_angstrom": [[0.085, 1.847, 6.371], [1.072, 8.138, 9.414], [5.733, 1.923, 9.033], [3.193, 3.49, 12.534], [9.48, 2.924, 5.74], [9.494, 8.159, 6.311], [8.336, 3.964, 6.366], [0.871, 8.74, 12.469], [6.788, 7.422, 6.081], [4.171, 4.07, 11.388], [6.889, 1.092, 9.812], [6.83, 2.759, 12.342], [6.843, 3.628, 5.792], [4.248, 7.834, 12.524], [4.829, 7.169, 11.2], [5.67, 3.698, 11.788], [8.166, 3.633, 12.244], [0.14, 10.134, 12.883], [8.656, 5.58, 6.262], [8.316, 6.47, 13.624], [0.212, 9.227, 6.662], [3.376, 2.162, 13.56], [4.4, 2.756, 8.638], [3.497, 2.669, 15.072], [8.275, 7.118, 6.743], [8.837, 7.27, 9.827], [1.356, 8.878, 10.862], [4.267, 8.167, 5.3], [3.259, 9.254, 6.05], [3.869, 7.798, 8.418], [1.657, 8.867, 5.938], [5.261, 3.991, 6.053], [6.983, 1.52, 11.363], [8.6, 6.112, 10.935], [3.591, 6.583, 14.792], [4.216, 2.88, 5.428], [2.047, 8.467, 13.558], [6.99, 9.007, 11.061], [9.316, 6.257, 12.411], [3.696, 3.317, 9.981], [1.594, 2.156, 5.822], [10.28, 0.24, 6.175], [2.362, 7.375, 8.846], [4.488, 8.014, 9.858], [4.392, 9.182, 14.776], [8.092, 7.309, 8.363], [8.363, 1.458, 9.222], [6.201, 7.046, 16.208], [2.018, 1.295, 13.357], [3.715, 9.208, 7.62], [9.703, 3.534, 11.795], [8.542, 8.678, 10.607], [5.203, 6.975, 5.979], [10.291, 4.9, 12.439], [8.313, 3.641, 7.947], [10.338, 1.507, 14.911], [0.422, 1.136, 13.484], [0.012, 2.103, 7.972], [10.414, 7.049, 9.529], [4.516, 6.73, 7.418], [3.172, 1.799, 6.099], [5.078, 5.465, 5.353], [3.427, 1.845, 7.71], [4.222, 5.662, 11.091], [9.902, 3.45, 10.163], [3.462, 0.288, 5.542], [4.916, 3.97, 7.665], [6.415, 7.464, 11.149], [6.548, 10.015, 9.817], [9.313, 2.744, 8.841], [3.556, 7.975, 13.979], [0.502, 9.185, 8.28], [7.91, 1.185, 16.821], [4.299, 4.284, 20.888], [1.822, 2.529, 22.645], [4.631, 6.034, 22.699], [9.881, 2.526, 22.7], [1.822, 6.031, 22.646], [6.556, 9.694, 12.418], [7.934, 7.657, 15.262], [3.188, 9.53, 21.172], [7.071, 9.532, 22.644], [5.776, 7.78, 22.274], [0.525, 4.276, 22.275], [4.299, 0.782, 20.888], [1.771, 7.781, 20.687], [0.524, 7.777, 22.274], [3.109, 5.985, 19.142], [5.412, 2.133, 18.634], [0.527, 0.777, 22.275], [8.439, 9.53, 21.172], [10.482, 1.119, 17.973], [5.824, 3.54, 16.63], [9.551, 0.778, 20.887], [1.806, 4.431, 18.429], [7.021, 7.777, 20.687], [5.26, 0.662, 16.08], [1.822, 9.529, 22.645], [8.351, 6.403, 18.971], [7.073, 6.032, 22.647], [3.015, 0.433, 17.032], [0.711, 9.019, 18.248], [6.497, 3.781, 18.692], [5.876, 4.877, 14.537], [0.411, 3.711, 17.273], [2.319, 7.745, 18.566], [9.607, 2.249, 16.63], [3.188, 6.033, 21.173], [5.774, 0.78, 22.275], [4.63, 9.53, 22.699], [7.069, 2.529, 22.644], [5.935, 0.042, 14.134], [9.745, 7.653, 17.932], [9.882, 6.028, 22.697], [1.771, 4.28, 20.689], [3.341, 4.37, 17.068], [8.438, 2.527, 21.173], [8.438, 6.028, 21.172], [4.628, 2.533, 22.7], [3.051, 9.538, 19.186], [2.655, 2.44, 18.764], [0.818, 6.321, 18.14], [9.549, 4.276, 20.888], [8.262, 9.616, 19.155], [3.188, 2.532, 21.172], [7.021, 0.779, 20.688], [8.073, 2.616, 19.002], [5.773, 4.281, 22.276], [4.016, 2.312, 16.996], [7.018, 4.281, 20.689], [7.453, 9.462, 14.8], [1.771, 0.782, 20.688], [9.549, 7.779, 20.885], [6.655, 7.51, 18.43], [9.796, 7.319, 15.989], [3.594, 8.083, 17.048], [7.083, 0.553, 18.443], [5.755, 5.662, 18.25], [4.3, 7.782, 20.886], [9.881, 9.527, 22.699], [1.653, 0.477, 18.595], [8.458, 3.822, 15.772], [4.83, 5.62, 16.109], [5.666, 9.474, 18.055], [7.967, 8.298, 17.218], [0.96, 5.375, 15.022], [6.883, 3.606, 15.171], [10.398, 7.473, 12.492], [6.786, 2.243, 13.932], [10.37, 2.176, 12.332], [1.714, 1.158, 10.251], [4.562, 1.204, 13.069], [4.361, 9.68, 16.762]]}, "structure_after_r2SCAN": {"cell_angstrom": [10.5, 10.5, 28.0], "elements": "Si Si O O O O Si Si O Si Si Si O O Si O O O O O Si Si Si O Si Si O O Si Si O Si O O O O O Si Si O O O O O O O O O O O Si O Si O O O Si O O O Si O O O O O O O O Si Si O O O O O O O O Hf Hf O Hf Hf O O Hf O O Hf Hf O O O Hf O O O O O O O Hf O O Hf Hf Hf Hf O O Hf Hf O O O Hf Hf O O O O O O Hf O O Hf Hf O O O O Hf O O Hf O O O Hf O Hf O O Rb Ge O O O Rb O Ge", "tags": "010100010111011111010101011000001110111100011011101101011010000110011010122222112222222112211212121211111112222112212221112122121212211111221111111111111", "positions_angstrom": [[0.085, 1.847, 6.371], [1.063, 8.12, 9.397], [5.733, 1.923, 9.033], [3.215, 3.486, 12.487], [9.48, 2.924, 5.74], [9.494, 8.159, 6.311], [8.336, 3.964, 6.366], [0.895, 8.677, 12.442], [6.788, 7.422, 6.081], [4.18, 4.061, 11.336], [6.903, 1.063, 9.762], [6.826, 2.722, 12.257], [6.843, 3.628, 5.792], [4.353, 7.77, 12.472], [4.885, 7.132, 11.128], [5.688, 3.657, 11.66], [8.162, 3.601, 12.16], [0.144, 10.044, 12.886], [8.656, 5.58, 6.262], [8.318, 6.385, 13.515], [0.212, 9.227, 6.662], [3.392, 2.101, 13.438], [4.4, 2.756, 8.638], [3.482, 2.56, 14.958], [8.275, 7.118, 6.743], [8.862, 7.235, 9.807], [1.349, 8.851, 10.836], [4.267, 8.167, 5.3], [3.259, 9.254, 6.05], [3.869, 7.798, 8.418], [1.657, 8.867, 5.938], [5.261, 3.991, 6.053], [7.003, 1.457, 11.317], [8.656, 6.044, 10.875], [3.621, 6.522, 14.677], [4.216, 2.88, 5.428], [2.118, 8.423, 13.47], [7.017, 8.963, 10.954], [9.365, 6.175, 12.354], [3.659, 3.31, 9.948], [1.594, 2.156, 5.822], [10.28, 0.24, 6.175], [2.362, 7.375, 8.846], [4.48, 8.053, 9.851], [4.451, 9.146, 14.663], [8.092, 7.309, 8.363], [8.37, 1.451, 9.182], [6.266, 7.033, 15.994], [2.037, 1.242, 13.165], [3.715, 9.208, 7.62], [9.708, 3.461, 11.768], [8.596, 8.645, 10.59], [5.203, 6.975, 5.979], [10.326, 4.812, 12.405], [8.313, 3.641, 7.947], [10.434, 1.478, 14.846], [0.45, 1.067, 13.412], [0.012, 2.103, 7.972], [10.428, 7.007, 9.46], [4.516, 6.73, 7.418], [3.172, 1.799, 6.099], [5.078, 5.465, 5.353], [3.427, 1.845, 7.71], [4.246, 5.642, 10.993], [9.937, 3.435, 10.141], [3.462, 0.288, 5.542], [4.916, 3.97, 7.665], [6.469, 7.402, 10.983], [6.617, 9.976, 9.695], [9.313, 2.744, 8.841], [3.617, 7.923, 13.897], [0.502, 9.185, 8.28], [7.958, 1.118, 16.643], [4.379, 4.207, 20.699], [1.902, 2.452, 22.457], [4.711, 5.957, 22.511], [9.961, 2.45, 22.511], [1.902, 5.954, 22.458], [6.507, 9.632, 12.284], [8.002, 7.659, 15.094], [3.268, 9.454, 20.984], [7.151, 9.455, 22.455], [5.856, 7.703, 22.085], [0.604, 4.199, 22.086], [4.378, 0.705, 20.7], [1.851, 7.704, 20.498], [0.604, 7.7, 22.085], [3.198, 5.918, 18.956], [5.504, 2.099, 18.493], [0.607, 0.7, 22.087], [8.519, 9.453, 20.984], [10.531, 1.024, 17.84], [5.88, 3.478, 16.468], [9.631, 0.701, 20.699], [1.9, 4.355, 18.272], [7.101, 7.7, 20.498], [5.338, 0.617, 15.962], [1.902, 9.452, 22.457], [8.454, 6.333, 18.78], [7.153, 5.955, 22.458], [3.084, 0.343, 16.858], [0.797, 8.941, 18.03], [6.593, 3.734, 18.517], [5.918, 4.837, 14.385], [0.47, 3.643, 17.163], [2.398, 7.663, 18.39], [9.653, 2.199, 16.557], [3.267, 5.956, 20.984], [5.854, 0.703, 22.086], [4.71, 9.453, 22.511], [7.149, 2.452, 22.456], [5.993, 0.027, 14.022], [9.861, 7.558, 17.692], [9.962, 5.951, 22.509], [1.851, 4.203, 20.501], [3.421, 4.306, 16.904], [8.518, 2.45, 20.985], [8.518, 5.951, 20.984], [4.708, 2.456, 22.512], [3.13, 9.457, 18.993], [2.733, 2.354, 18.573], [0.919, 6.235, 17.921], [9.629, 4.199, 20.7], [8.291, 9.53, 18.966], [3.268, 2.455, 20.984], [7.101, 0.702, 20.5], [8.177, 2.565, 18.789], [5.853, 4.204, 22.087], [4.086, 2.247, 16.855], [7.098, 4.204, 20.501], [7.536, 9.469, 14.612], [1.851, 0.705, 20.499], [9.629, 7.702, 20.697], [6.777, 7.467, 18.282], [9.901, 7.288, 15.741], [3.702, 7.988, 16.89], [7.14, 0.493, 18.268], [5.866, 5.625, 18.054], [4.38, 7.705, 20.697], [9.961, 9.45, 22.51], [1.719, 0.389, 18.419], [8.526, 3.79, 15.644], [4.903, 5.6, 15.983], [5.749, 9.401, 17.882], [8.072, 8.217, 17.033], [1.054, 5.231, 14.908], [6.95, 3.598, 15.038], [10.458, 7.38, 12.441], [6.804, 2.21, 13.838], [10.317, 2.065, 12.262], [1.741, 1.095, 10.208], [4.6, 1.184, 12.926], [4.432, 9.608, 16.617]]}, "run_times": ["melt and quench of 2 cells with the learned potential PET-MAD, 64 runs (153 atoms): 1,929 to 5,661 s each on 4 vCPUs (AMD EPYC, Intel Xeon).", "r²SCAN relaxation, 128 runs (153 atoms): 96 to 841 s each on 16 vCPUs (AMD EPYC, Intel Xeon).", "HSE06 single point, 4 runs (153 atoms): 446 to 728 s each on 16 vCPUs (AMD EPYC, Intel Xeon)."]}